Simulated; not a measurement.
{"formula": "TmPd2Ge", "space_group": "Pnma", "property": "plasma frequency and Fermi velocity", "method": {"name": "r²SCAN", "program": "Our DFT code and BoltzTraP2 26.3.1", "known_error": "In our tests on 28 metals, its plasma frequencies missed the measured ones by 13% in the median and were mostly too high, most of all in the magnets Fe and FeSn, at 1.7 and 2.6 times the measured."}, "notes": ["BoltzTraP2 interpolated the bands from 882 irreducible k-points. The sums over the Fermi surface are at 300 K, without spin–orbit coupling. The plasma frequency is Drude's, unscreened. All electrons are taken to have one mean free path λ, which isn't calculated. Correlations that make electrons heavier are left out.", "The remaining notes are on the crystal's structure and ground state.", "Tm is calculated as trivalent, with its 4f electrons held in the core, so their moment and levels are left out. Its PAW file is pslibrary's, regenerated with an added f projector that was set by agreement with VASP."], "values": {"plasma_frequency_eV": 2.45, "rms_fermi_velocity_1e5_m_per_s": 3.84, "resistivity_times_mean_free_path_1e-16_ohm_m2": 33.6, "lowest_plasma_frequency_eV": 2.11, "highest_plasma_frequency_eV": 2.98, "resistivity_times_mean_free_path_along_best_axis_1e-16_ohm_m2": 23.4, "resistivity_times_mean_free_path_along_worst_axis_1e-16_ohm_m2": 45.2}, "structure": {"cell": {"a": 7.242, "b": 7.077, "c": 5.531}, "sites": [["Tm", "4c", 0.0267, 0.25, 0.1462], ["Pd", "8d", 0.1844, 0.051, 0.5848], ["Ge", "4c", 0.3802, 0.25, 0.8566]], "relaxed_in": "r²SCAN", "starting_structure": "a calculated one from the Materials Project"}, "ground_state": {"method": "r²SCAN", "program": "our DFT code", "energy_above_hull_meV_per_atom": 0, "magnetic_order_without_4f_moments": "none"}, "notes_on_the_results": {"notes": ["The plasma frequency is 2.98 eV along b, 2.19 along a and 2.11 along c, with a root mean square of 2.45. On their own k-mesh, these sums have 0.28 states per eV and atom at the Fermi level.", "The resistivity times λ is 23.4 × 10⁻¹⁶ Ω m² along b, 40.9 along a and 45.2 along c, with a harmonic mean of 33.6."]}, "run_times": {"this_property": ["Our DFT code, r²SCAN single point with band energies, 8 runs (16 atoms, 160 k-points): from 18 s (bands at 60 k-points) to 51 s (bands at 320 k-points) on 16 vCPUs (AMD EPYC), summing to 4.8 min.", "BoltzTraP2, band interpolation and Boltzmann transport, 4 runs (16 atoms): from 3 s (7 bands, 60 irreducible k-points) to 5 s (8 bands, 882 irreducible k-points) on 4 vCPUs (Intel Xeon), summing to 14 s.", "Together these used 77 vCPU-minutes."]}}